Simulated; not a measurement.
{"formula": "C11H10N2O3", "space_group": "P2_1/m", "property": "effective masses", "method": {"name": "r²SCAN+rVV10 without spin–orbit coupling or phonons, as the bare bands' conductivity masses, averaged over each edge's carriers at 300 K", "program": "The DFT code and BoltzTraP2 26.3.1"}, "notes": ["A carrier's mass is the harmonic mean over directions.", "The distance to the next band is the least at one k-point, among the states within 0.1 eV of the edge.", "A density-of-states mass gives the effective density of states at 300 K, and can lie under the conductivity mass where a band isn't parabolic.", "Values are capped at 50 mₑ. A heavier mass is only rough, and the interpolation's noise can make it far too light.", "Coordinates of k are in the reciprocal axes of the conventional cell."], "caution": "Some of these results are doubtful; see the notes after them.", "structure": {"cell": {"a": 3.943, "b": 12.031, "c": 10.197, "beta": 93}, "sites": [["C", "2e", 0.0471, 0.25, 0.3924], ["C", "2e", 0.6762, 0.25, 0.7345], ["C", "2e", 0.73, 0.25, 0.2252], ["C", "4f", 0.0355, 0.6453, 0.0893], ["C", "4f", 0.1008, 0.6615, 0.6862], ["C", "4f", 0.362, 0.1515, 0.5612], ["C", "4f", 0.4339, 0.6492, 0.3274], ["H", "4f", 0.077, 0.0884, 0.8418], ["H", "4f", 0.1471, 0.163, 0.9915], ["H", "4f", 0.2575, 0.6055, 0.0495], ["H", "4f", 0.2649, 0.0773, 0.5125], ["H", "4f", 0.3628, 0.5688, 0.2879], ["O", "2e", 0.5399, 0.25, 0.128], ["O", "4f", 0.0983, 0.5595, 0.6834], ["N", "2e", 0.2584, 0.25, 0.5047], ["N", "2e", 0.8694, 0.25, 0.8461]], "relaxed_in": "r²SCAN+rVV10", "starting_structure": "a measured one from the Crystallography Open Database"}, "values": {"electron_mass_mₑ": 3.7, "electron_masses_by_direction_mₑ": {"along a": 1.3, "normal to the ab plane": "over 50", "along b": "over 50"}, "electron_density_of_states_mass_mₑ": 7.2, "effective_density_of_conduction_states_at_300_K_per_cm3": 4.9e+20, "conduction_bottom_at": "Γ", "distance_to_the_next_conduction_band_eV": 0.0, "hole_mass_mₑ": 36, "hole_masses_by_direction_mₑ": {"along b": 25, "at 29° from the normal to the bc plane": 30, "at 8° from [10−1]": "over 50"}, "hole_density_of_states_mass_mₑ": 15, "effective_density_of_valence_states_at_300_K_per_cm3": 1.5e+21, "valence_top_at": "Γ", "distance_to_the_next_valence_band_eV": 0.0}, "ground_state": {"method": "r²SCAN+rVV10", "program": "dft", "energy_above_hull_meV_per_atom": 284, "magnetic_order": "none"}, "notes_on_the_results": {"notes": ["Electrons, whose edge lies at Γ: 1.26 mₑ along a, 97 normal to the ab plane and 130 along b, with a harmonic mean of 3.70. Their density-of-states mass, with all bands and valleys, is 7.21 mₑ. At the edge's own wavevector, the next band lies 0.02 eV higher. Among the states within 0.1 eV of the edge, that vertical distance falls to zero.", "Holes, whose edge lies at Γ: 25.3 mₑ along b, 30.4 at 29° from the normal to the bc plane and 95 at 8° from [10−1], with a harmonic mean of 36.2. Their density-of-states mass, with all bands and valleys, is 15.2 mₑ. At the edge's own wavevector, the next band lies 0.06 eV lower. Among the states within 0.1 eV of the edge, that vertical distance falls to zero.", "HSE06 puts the valence top at zone-boundary point k = (0.5, 0, −0.5), so the holes' masses may differ from these.", "The remaining notes are on the crystal's structure and ground state.", "Its volume ends 7% smaller than in the measured structure from which it began. The calculation leaves out thermal and zero-point expansion.", "In our tests on crystals of molecules, so narrow a gap in r²SCAN+rVV10 was typically 25 to 40% narrower than HSE06's, which may itself be too narrow."], "on_the_method": {"known_error": "We have no test on crystals of molecules or on bands as narrow as its electrons' and holes', whose masses depend strongly on the functional, and whose real carriers often hop as small polarons."}}, "run_times": {"this_property": ["r²SCAN+rVV10 single point with band energies, 5 runs (52 atoms, 20 k-points): from 11 s (bands at 44 k-points) to 37 s (bands at 320 k-points) on 16 vCPUs (AMD EPYC), summing to 1.9 min.", "BoltzTraP2, band interpolation and Boltzmann transport (52 atoms, 6 bands, 438 irreducible k-points): 4 s on 4 vCPUs (AMD EPYC).", "Together these used 31 vCPU-minutes."]}}